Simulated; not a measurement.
{"subject": "Diffusion of one Na adatom on monolayer MoS₂", "series": ["Adatoms on monolayer MoS₂, in which the adatom changes", "Na adatoms on free-standing monolayers, in which the monolayer changes"], "substrate": "The cell has Mo₁₆S₃₂ and one adatom, in 12.69 × 12.69 Å at 60°, and is 18.6 Å high. The sheet is free-standing, with no atom held, and its unstrained r²SCAN+rVV10 lattice constant is 3.172 Å. The clean slab was relaxed in each semilocal method, also from one random shake, which found nothing lower by over 0.02 eV.", "method": {"r²SCAN+rVV10": "Plane-wave PAW in the DFT code, with a cutoff of 450 eV (the middle of a smooth one), 2 × 2 k-points centred on Γ, Gaussian smearing of 0.01 eV extrapolated to zero, and a dipole correction. Spin is collinear, with a free moment. Each site and saddle is converged to 0.03 eV/Å on DFT's own forces, and each saddle's DFT curvature along its path is negative or nearly zero, unless a doubt says otherwise. Forces had an SCF tolerance of 1e-6 eV an atom, which is looser than the default. Each energy had the default, and the program's search for lower electronic states.", "rev-vdW-DF2": "Converged in the same way at its own lattice constant (-0.1%), with a cutoff of 420 eV. r²SCAN+rVV10's points didn't give its barriers, so it had a search of its own, from those paths.", "PBEsol": "Converged in the same way at its own lattice constant (-1.0%), with a cutoff of 420 eV. r²SCAN+rVV10's points didn't give its barriers, so it had a search of its own, from those paths.", "HSE06+D3(BJ)": "Single points on r²SCAN+rVV10's structures, at 420 eV, with the search for lower electronic states. D3 has its published weights, under which its coefficients can jump along a path, so the barriers are HSE06's without it. Only each route's highest saddle was repeated.", "search": "The learned potential PET-MAD-S v1.6.0, corrected to this case's 27 r²SCAN+rVV10 points, proposed the structures. From 6 unlike places it found 2 sites and traced 2 paths between sites. Exchange with the surface's atoms isn't covered. Every energy here is DFT's, but which sites a saddle joins, and the stability of each point in other directions, rest on that corrected potential.", "left_out": "The energies have no zero-point or thermal part, and no spin–orbit coupling. The cell is neutral, and the surface has no defects but those named."}, "known_errors": ["Against 87 measured barriers on flat faces, mostly of metals, r²SCAN+rVV10's median error is 26% (0.08 eV), more often too high than too low, which misses our mark of 20%. Between cases that share an adatom or a substrate and differ by over 0.1 eV, it has the right order in 169 of 186 pairs, with a mean error of 47% of the mean difference. The measurements have errors too, and those of different laboratories sometimes differ severalfold. Only 9 of them aren't on metals (Ge(001), Si(001), TiO2(110), graphene), and there the median error is 31% (0.09 eV), or 26% in PBEsol.", "Against 26 measured adsorption energies of metal atoms, nearly all on metals, r²SCAN+rVV10's median error is 26% (0.53 eV; always guessing the measured median gives 15%), and it binds too strongly in 21. That misses our mark of 10%.", "A harder search from other starts, begun on another potential, was made for 10 random cases of this sort. It changed 1 of 8 barriers by over 0.03 eV (+0.03 eV), and 1 more had a value in only one of the searches. Rearranged structures are only met by chance, and it met one over 0.1 eV below the usual search's lowest in none of those cases. In one its lowest site was 0.4 eV (15%) higher.", "In 5 random cases on sheets, a wider cell changed barriers by a mean of 0.01 eV (2% of their mean size) and at most 0.02 eV, and adsorption energies by a mean of 0.03 eV (1% of their mean size) and at most 0.08 eV. In 1 case the larger cell gave no barrier."], "meanings": "An adsorption energy is from the clean slab and the free atom, and is negative where the atom binds. A barrier for hopping is the highest saddle on the lowest route that was found from the adatom's lowest site to a copy of it, less that site's energy. A structure counts as rearranged, and not as a site, if an atom of the slab has left its place, or if the adatom lies over 2 Å below where it would touch the slab from above (by covalent radii).", "doubts": ["Some of these results are doubtful; see the notes after them."], "energies_eV": {"barrier for hopping, in the easiest direction": {"r²SCAN+rVV10": 0.103, "rev-vdW-DF2": 0.072, "PBEsol": 0.073, "HSE06": 0.112}, "adsorption energy": {"r²SCAN+rVV10": -1.397, "rev-vdW-DF2": -1.14, "PBEsol": -1.118, "HSE06+D3(BJ)": -1.549}}, "agreement_between_methods": ["The barrier for hopping spans 0.040 eV among these 4 methods, or 44% of their mean size.", "The adsorption energy spans 0.431 eV among these 4 methods, or 33% of their mean size.", "They agree on the sign of each energy that more than one of them gives."], "rates_per_second": {"about": "At 25, 100, 250 and 400 °C, for crossing one copy of that saddle from the site that its barrier counts from, by transition-state theory with no tunnelling or recrossing. Every method takes r²SCAN+rVV10's prefactors, which treat the adatom alone, on a held slab, as a quantum harmonic oscillator. The prefactors haven't been checked against measurements, and an error of 0.1 eV in a barrier changes a rate 49-fold at 25 °C and 5.6-fold at 400 °C.", "hopping, in the easiest direction": {"prefactor": "2.5e12, 2.5e12, 2.5e12, 2.5e12 (from vibrations of 3.2, 3.2 and 5.7 THz at the site, and 4.1 and 5.7 THz across the saddle)", "note": "The barrier is under 3 kT from 25 °C in rev-vdW-DF2 and PBEsol, and from 250 °C in r²SCAN+rVV10 and HSE06. The motion is then no longer by separate hops, and the rate is only a scale.", "r²SCAN+rVV10": "4.5e10, 1.0e11, 2.5e11, 4.2e11", "rev-vdW-DF2": "1.5e11, 2.7e11, 5.1e11, 7.2e11", "PBEsol": "1.5e11, 2.6e11, 4.9e11, 7.1e11", "HSE06": "3.2e10, 7.7e10, 2.1e11, 3.6e11", "fastest_over_slowest": "4.7, 3.5, 2.4, 2"}}, "routes_in_r²SCAN+rVV10": {"barrier for hopping, in the easiest direction": "Routes of this height span the whole plane. On the corrected potential one of them has 2 moves, of 1.9 and 1.7 Å, and advances by (-3.2, 0.0) Å."}, "sites_and_saddles_in_r²SCAN+rVV10": {"lowest site": {"place": "the site above Mo", "nearest_neighbours_A": "3 S at 2.74, 1 Mo at 3.57", "height_over_the_clean_slab's_outermost_atom_A": 2.01, "most_displaced_atom_of_the_slab": "S, by 0.03 Å", "adatom's_Bader_charge_e": 0.9, "adatom's_Hirshfeld_moment_muB": 0.0, "cell's_moment_muB": 1.0, "highest_filled_and_lowest_empty_level_at_the_sampled_k_points_from_the_vacuum_eV": {"HSE06+D3(BJ)": [-3.0, -2.73]}, "atoms_around_the_adatom_A": "Na 0.00 0.00 0.00; S -1.60 0.93 -2.02; S 1.60 0.93 -2.02; S 0.00 -1.85 -2.02; Mo 0.00 0.00 -3.57; S -3.18 -1.84 -2.01; S 3.18 -1.84 -2.01; S 0.00 3.67 -2.01"}, "saddle of the hop": {"energy_over_the_lowest_site_eV": 0.103, "place": "0.8 Å from a hexagon's centre", "nearest_neighbours_A": "2 S at 2.67", "height_over_the_clean_slab's_outermost_atom_A": 2.09, "most_displaced_atom_of_the_slab": "S, by 0.04 Å", "adatom's_Bader_charge_e": 0.91, "adatom's_Hirshfeld_moment_muB": 0.0, "cell's_moment_muB": 1.0, "highest_filled_and_lowest_empty_level_at_the_sampled_k_points_from_the_vacuum_eV": {"HSE06+D3(BJ)": [-2.87, -2.65]}, "adatom's_rough_share_of_the_motion_along_the_path": 0.97, "atoms_around_the_adatom_A": "Na 0.00 0.00 0.00; S -1.61 -0.07 -2.12; S 1.62 -0.07 -2.12; S 0.00 2.67 -2.09; S 0.00 -2.82 -2.09; Mo 0.00 -0.99 -3.66"}, "other site 1": {"energy_over_the_lowest_site_eV": 0.037, "place": "a hexagon's centre", "nearest_neighbours_A": "1 S at 2.74, 2 S at 2.75", "height_over_the_clean_slab's_outermost_atom_A": 2.01, "most_displaced_atom_of_the_slab": "S, by 0.02 Å", "adatom's_Bader_charge_e": 0.91, "adatom's_Hirshfeld_moment_muB": 0.0, "cell's_moment_muB": 1.0, "atoms_around_the_adatom_A": "Na 0.00 0.00 0.00; S 0.00 1.84 -2.03; S -1.60 -0.93 -2.03; S 1.60 -0.93 -2.03; Mo -1.60 0.91 -3.57; Mo 1.60 0.91 -3.57; Mo 0.00 -1.85 -3.57; S -3.18 1.83 -2.02; S 3.18 1.83 -2.02; S 0.00 -3.68 -2.01"}}, "in_the_other_searches": {"rev-vdW-DF2": {"lowest site": {"place": "the site above Mo", "nearest_neighbours_A": "3 S at 2.80, 1 Mo at 3.68", "size_of_the_adatom's_moment_muB": 0.04}, "saddle of the easiest hop": {"place": "0.9 Å from a hexagon's centre", "nearest_neighbours_A": "2 S at 2.74", "size_of_the_adatom's_moment_muB": 0.06}}, "PBEsol": {"lowest site": {"place": "the site above Mo", "nearest_neighbours_A": "3 S at 2.76, 1 Mo at 3.64", "size_of_the_adatom's_moment_muB": 0.04}, "saddle of the easiest hop": {"place": "0.9 Å from a hexagon's centre", "nearest_neighbours_A": "2 S at 2.71", "size_of_the_adatom's_moment_muB": 0.1}}}, "clean_surface": {"band_edges_on_a_Γ_centred_3x3_mesh_from_the_vacuum_eV": {"r²SCAN+rVV10": [-6.16, -4.39], "HSE06+D3(BJ)": [-6.38, -4.23]}, "the_same_at_the_k_points_of_the_adatom's_runs,_which_can_miss_the_edges": {"r²SCAN+rVV10": [-6.16, -4.21], "HSE06+D3(BJ)": [-6.42, -4.01]}}, "free_atom": {"moment_muB": {"r²SCAN+rVV10": 1.0, "rev-vdW-DF2": 1.0, "PBEsol": 1.0, "HSE06+D3(BJ)": 1.0}}, "notes_on_the_results": {"doubts": ["In r²SCAN+rVV10 the lowest site, saddle of the hop and other site 1 have partly filled or nearly touching levels, so the energy and moment there may depend on the cell and the k-mesh, and no polaron was sought.", "For the saddle of the hop, the program warned in HSE06+D3(BJ) of changed filling.", "For the saddle of the hop, the program warned in HSE06+D3(BJ) that it couldn't confirm the electronic state as the lowest."]}, "run_times": ["r²SCAN+rVV10 scan of a sheet's lattice constant in the DFT code (3 atoms): 13 s on 8 vCPUs (AMD EPYC).", "r²SCAN+rVV10 relaxation of a clean slab (48 atoms): 111 s on 16 vCPUs (AMD EPYC).", "search for sites and paths on the learned potential PET-MAD-S v1.6.0 (49 atoms): 100 s on 8 vCPUs (AMD EPYC).", "r²SCAN+rVV10 single points that steer the search in the DFT code, 3 runs (49 atoms): 53 to 108 s each on 16 vCPUs (AMD EPYC).", "search for sites and paths on the learned potential PET-MAD-S v1.6.0, corrected to the DFT points so far, 7 runs (49 atoms): 73 to 185 s each on 8 vCPUs (AMD EPYC, Intel Xeon).", "r²SCAN+rVV10 points that settle a minimum, and its search for lower states, in the DFT code, 2 runs (49 atoms): 1,009 to 1,096 s each on 16 vCPUs (Intel Xeon).", "r²SCAN+rVV10 points that settle a saddle, and its search for lower states, in the DFT code (49 atoms): 247 s on 16 vCPUs (Intel Xeon).", "r²SCAN+rVV10 single point of a clean slab, with the search for lower states, in the DFT code (48 atoms): 105 s on 16 vCPUs (AMD EPYC).", "r²SCAN+rVV10 states of a free atom in the DFT code (1 atoms): 26 s on 8 vCPUs (AMD EPYC).", "r²SCAN+rVV10 single point of a clean slab, for its band edges, in the DFT code (48 atoms): 6 s on one H200.", "r²SCAN+rVV10 single points for the adatom's vibrations in the DFT code, 2 runs (49 atoms): 146 to 242 s each on 16 vCPUs (AMD EPYC, Intel Xeon).", "rev-vdW-DF2 scan of a sheet's lattice constant in the DFT code (3 atoms): 16 s on 8 vCPUs (AMD EPYC).", "rev-vdW-DF2 relaxation of a clean slab, 2 runs (48 atoms): 12 to 43 s each on 16 vCPUs (AMD EPYC).", "rev-vdW-DF2 single point of a clean slab, with the search for lower states, in the DFT code (48 atoms): 37 s on 16 vCPUs (AMD EPYC).", "rev-vdW-DF2 states of a free atom in the DFT code (1 atoms): 87 s on 8 vCPUs (Intel Xeon).", "rev-vdW-DF2 points that settle a minimum, and its search for lower states, in the DFT code, 2 runs (49 atoms): 201 to 217 s each on 16 vCPUs (AMD EPYC).", "rev-vdW-DF2 points that settle a saddle, and its search for lower states, in the DFT code, 2 runs (49 atoms): 175 to 307 s each on 16 vCPUs (AMD EPYC).", "rev-vdW-DF2 single points that steer the search in the DFT code, 2 runs (49 atoms): 57 to 60 s each on 16 vCPUs (AMD EPYC).", "PBEsol scan of a sheet's lattice constant in the DFT code (3 atoms): 12 s on 8 vCPUs (AMD EPYC).", "PBEsol relaxation of a clean slab, 2 runs (48 atoms): 7 to 41 s each on 16 vCPUs (AMD EPYC).", "PBEsol single point of a clean slab, with the search for lower states, in the DFT code (48 atoms): 29 s on 16 vCPUs (AMD EPYC).", "PBEsol states of a free atom in the DFT code (1 atoms): 9 s on 8 vCPUs (AMD EPYC).", "PBEsol points that settle a minimum, and its search for lower states, in the DFT code, 2 runs (49 atoms): 147 to 282 s each on 16 vCPUs (AMD EPYC).", "PBEsol points that settle a saddle, and its search for lower states, in the DFT code, 2 runs (49 atoms): 74 to 277 s each on 16 vCPUs (AMD EPYC, Intel Xeon).", "PBEsol single points that steer the search in the DFT code, 2 runs (49 atoms): 30 to 54 s each on 16 vCPUs (Intel Xeon).", "HSE06+D3(BJ) single point of a clean slab, with the search for lower states, in the DFT code (48 atoms): 26 s on one H100.", "HSE06+D3(BJ) states of a free atom in the DFT code (1 atoms): 36 s on 8 vCPUs (AMD EPYC).", "HSE06+D3(BJ) single point of a clean slab, for its band edges, in the DFT code (48 atoms): 9 s on one H100.", "HSE06+D3(BJ) single points, with the search for lower states, in the DFT code (49 atoms): 2,396 s on 32 vCPUs (AMD EPYC 9755)."]}